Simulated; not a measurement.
{"formula": "Mn2CrO4", "space_group": "C2/c", "property": "dielectric response", "method": {"name": "r²SCAN+U (U = 1.7 eV on Mn and 1 eV on Cr) finite displacements for the vibrations and the Born charges, by forces and Berry phases, and HSE06 perturbation theory for the electronic permittivity, at 0 K, in its magnetic order and averaged over that order's domains", "program": "dft", "known_error": "In our tests of this method on magnetic insulators in which HSE06 gave a value, most of them with a U, the electronic permittivity was typically 5% from the measured one (12 crystals, whose mean errors reached 10%), and the static one typically 7% (15, many measured at room temperature, whose mean errors reached 21%)."}, "notes": ["Perturbation theory here doesn't take r²SCAN with spin, so the electronic permittivity is HSE06's, on the same structure.", "The indices and the reflectance, at normal incidence, hold well below the gap and above the vibrations, and the polarisability is by Clausius and Mossotti's relation. A single permittivity is a mean over directions, and the single index and the reflectance follow from the mean electronic permittivity. The principal indices are listed lowest first, and the birefringence is their spread.", "Tensors have x along a and y in the plane of a and b, and a Born tensor is that of the atom at its site's listed position, with a row for each direction of the field. An element's sites are numbered in the structure's order.", "The listed frequencies are harmonic, at Γ and transverse, with each degenerate set given once. Stability away from Γ wasn't calculated.", "The remaining notes are on the crystal's structure and ground state.", "In our tests on oxides, the gap in r²SCAN with a U missed measured ones by 0.5 eV on average, and was about as often too wide as too narrow.", "r²SCAN+U can choose the wrong magnetic order, or give one to a crystal that really has none."], "caution": "Some of these results are doubtful; see the notes after them.", "structure": {"cell": {"a": 8.242, "b": 8.425, "c": 5.975, "beta": 132.25}, "sites": [["Mn", "4c", 0.25, 0.25, 0], ["Mn", "4e", 0, 0.3809, 0.25], ["Cr", "4a", 0, 0, 0], ["O", "8f", 0.0181, 0.2354, -0.001], ["O", "8f", 0.2201, 0.0154, 0.954]], "relaxed_in": "r²SCAN+U (U = 1.7 eV on Mn and 1 eV on Cr)", "starting_structure": "a calculated one from the Materials Project"}, "values": {"static_permittivity": 10.1, "electronic_permittivity": 4.67, "ionic_permittivity": 5.46, "refractive_index": 2.16, "principal_refractive_indices": [2.068, 2.183, 2.226], "birefringence": 0.158, "reflectance_below_the_gap": 0.135, "electronic_polarisability_Å3_per_formula_unit": 10.1, "static_permittivity_tensor": [[10.5, 0, 0.1], [0, 9.87, 0], [0.1, 0, 10.0]], "electronic_permittivity_tensor": [[4.95, 0, -0.04], [0, 4.77, 0], [-0.04, 0, 4.28]], "born_charges_e": [{"site": "Mn1", "mean": 3.0, "tensor": [[3.54, 0.83, 0.59], [0.87, 3.03, 0.44], [0.36, 0.53, 2.43]]}, {"site": "Mn2", "mean": 2.33, "tensor": [[2.38, 0, -0.07], [0, 2.35, 0], [0.06, 0, 2.27]]}, {"site": "Cr", "mean": 2.94, "tensor": [[2.88, 1.11, -0.64], [0.88, 3.0, -0.53], [-0.55, -0.29, 2.95]]}, {"site": "O1", "mean": -2.11, "tensor": [[-2.44, -0.22, 0.07], [-0.11, -2.21, -0.13], [0.07, -0.14, -1.69]]}, {"site": "O2", "mean": -2.03, "tensor": [[-1.96, -0.05, -0.01], [-0.14, -1.98, 0.01], [0, -0.02, -2.13]]}], "infrared_active_frequencies_cm-1": [158, 164, 179, 184, 196, 209, 241, 293, 299, 331, 360, 379, 382, 435, 440, 453, 456, 477, 478, 497, 570, 577, 596, 636], "permittivity_that_each_adds": [0.06, 0.08, 0.19, 0.08, 0.16, 0.02, 0.02, 0.02, 0.81, 0.21, 0.02, 0.0, 0.55, 0.06, 0.26, 0.38, 0.38, 0.37, 0.8, 0.3, 0.15, 0.16, 0.35, 0.02], "other_optical_frequencies_cm-1": [179, 181, 184, 261, 297, 392, 408, 422, 468, 489, 490, 566, 567, 597, 653], "highest_polar_longitudinal_frequency_cm-1": 715}, "ground_state": {"method": "r²SCAN+U", "program": "dft", "energy_above_hull_meV_per_atom": 7, "magnetic_order": "antiferromagnetic"}, "notes_on_the_results": {"notes": ["Of the 5.46 that the ions add to the mean permittivity, 0.81 comes from the vibration at 299 cm⁻¹ (kinetic energy 50% O and 45% Mn), 0.80 from that at 478 cm⁻¹ (70% O, 19% Mn and 11% Cr) and 0.55 from that at 382 cm⁻¹ (45% Cr, 29% O and 25% Mn). The lowest vibration that adds 0.1 or more is at 179 cm⁻¹ (84% Mn and 12% O), and adds 0.19. The polar vibrations' mean frequency, weighted by what each adds and taken over inverse squares, is 346 cm⁻¹. That leaves out those under 164 cm⁻¹, which together add only 0.06.", "The lowest optical vibration's kinetic energy is 57% Mn, 26% Cr and 17% O, and the highest one's 100% O.", "Where the gap without exact exchange is narrow or closed, as it is here, HSE06's electronic permittivity can be far off.", "The structure's symmetry forbids piezoelectricity.", "For comparison, the crystal was relaxed again and calculated wholly in PBEsol, with a U of 2.8 eV on Cr and 3.9 eV on Mn. Its volume there is 0.1% smaller. Its gap on the k-mesh is then 1.19 eV. That gives a mean electronic permittivity of 5.72 and a static one of 10.9, with the lowest vibration at 153 cm⁻¹. That relaxation, and any run in PBEsol with phonons or Berry phases, count in this record's times, but not in its values."]}, "run_times": {"this_property": ["r²SCAN+U finite-difference Γ-point phonons with their ground state (14 atoms, 144 k-points, spin-polarised): 23 min on 16 vCPUs (Intel Xeon).", "r²SCAN+U single point with Berry-phase polarisation, 43 runs (14 atoms, 7×7×7 k-mesh, spin-polarised): 26 s to 2.2 min each on 16 vCPUs, summing to 49 min.", "HSE06 single point (14 atoms, 60 k-points, spin-polarised): 6.2 min on 16 vCPUs (Intel Xeon).", "HSE06 DFPT permittivity and Born charges with their ground state (14 atoms, 60 k-points, further k-points of its own for the field's response, spin-polarised): 8.0 min on 32 vCPUs (Intel Xeon).", "PBEsol+U single point, 4 runs (14 atoms, spin-polarised): from 12 s (36 k-points, light settings) to 24 s (60 k-points) on 4 vCPUs (AMD EPYC), summing to 72 s.", "PBEsol+U single point (14 atoms, 252 k-points, spin-polarised): 25 s on 16 vCPUs (AMD EPYC).", "PBEsol+U search for the lowest filling of the orbitals, 2 runs (14 atoms, 16 k-points, spin-polarised, light settings): 11 to 13 s each on 4 vCPUs (AMD EPYC).", "PBEsol+U relaxation (14 atoms, 60 k-points, spin-polarised, 5 steps): 16 s on 16 vCPUs (AMD EPYC).", "PBEsol+U single point with band energies, 3 runs (14 atoms, 252 k-points, spin-polarised): from 27 s (bands at 52 k-points) to 36 s (bands at 230 k-points) on 16 vCPUs (AMD EPYC), summing to 90 s.", "PBEsol+U DFPT Γ-point phonons, permittivity and Born charges with their ground state (14 atoms, 144 k-points, further k-points of its own for the field's response, spin-polarised): 2.2 min on 16 vCPUs (AMD EPYC).", "Together these used 26 vCPU-hours."]}}